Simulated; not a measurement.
{"formula": "GdCdSn2", "space_group": "P4/mmm", "property": "Mössbauer parameters", "of": {"nucleus": "155Gd"}, "method": {"name": "r²SCAN", "program": "dft", "known_error": "In our tests its isomer shifts missed 17 measured ones by 0.02 mm/s on average, of a range of 0.7."}, "notes": ["The parameters are for atoms at rest. Velocities are for the γ ray of 86.5 keV. The coupling is eQVzz, for the ground level's tabulated quadrupole moment Q of +1270 mb (Stone, IAEA, INDC(NDS)-0833, 2021).", "The isomer shift is against a source in SmPd₃, from the density at the nucleus by a straight line that is fitted to the measured shifts of 17 sites. Thirteen of those sites are in closely related silicides, and none is in an oxide. In our tests on three metals, Vzz was 0.4 to 1.6 times the measured one.", "Spin–orbit coupling is left out, which can move the gradients at and beside Gd and Sn. In our tests it moved some heavy elements' by next to nothing, and Bi's in Bi₂Se₃ by over half.", "The gradients are those of the magnetic state, whose order, uneven filling of the orbitals or slight distortion can give a site a gradient or an asymmetry that the structure's symmetry forbids.", "The remaining notes are on the crystal's structure and ground state.", "r²SCAN can choose the wrong magnetic order in a metal."], "values": {"sites": {"Gd": {"isomer_shift_mm_per_s": 0.63, "quadrupole_coupling_mm_per_s": -0.76, "Vzz_1e21_V_per_m2": -1.74, "asymmetry": 0, "Vzz_axis": "along c"}}}, "structure": {"cell": {"a": 4.755, "c": 4.422}, "sites": [["Gd", "1a", 0, 0, 0], ["Cd", "1c", 0.5, 0.5, 0], ["Sn", "2e", 0, 0.5, 0.5]], "relaxed_in": "r²SCAN", "starting_structure": "a calculated one, made by putting other elements into a structure from the Materials Project or the Crystallography Open Database and relaxing it with the learned potential PET-OMat"}, "ground_state": {"method": "r²SCAN", "program": "dft", "energy_above_hull_meV_per_atom": 0, "magnetic_order": "antiferromagnetic"}, "notes_on_the_results": {"notes": ["No hyperfine field is given, since in our tests at Eu and Gd its contact part was 3 to 8 times the whole measured field."]}, "run_times": {"this_property": ["r²SCAN single point with electric field gradients, 2 runs (8 atoms, spin-polarised): 20 s (900 k-points) and 43 s (1,944 k-points) on 16 vCPUs (Intel Xeon)."]}}